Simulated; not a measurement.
{"formula": "Sr2ZnN2", "space_group": "I4/mmm", "property": "point defect", "of": {"defect": "La on Sr's site"}, "method": {"name": "DD-RSH-CAM supercell at one k-point, with the atoms held where r²SCAN left them after a search in PBEsol, and corrected for its size", "program": "VASP 6.6.1, with our DFT code for the band gap and the permittivities, and pydefect 0.10.1 for the correction", "known_error": "Seventeen donors' levels were 0.19 eV from measured ones on average, but the six deeper than 0.1 eV were 0.4 off and the worst 1.7."}, "notes": ["Charges from +1 to −1 were calculated, in a supercell of 60 atoms whose images lie 10.9 Å apart. There, at one mean-value k-point, away from Γ, VASP relaxed ten defect structures with PBEsol, and then, with r²SCAN, the best at each charge that the defect held. A relaxation stops, often at its first step in the second functional, once it is predicted to gain under 4 meV more in the first or 8 meV in the second, and that gain is counted. One that runs out of steps may have up to 50 meV left. The size correction (after Kumagai and Oba) uses a static permittivity of 15.4.", "Only the nearest neighbours are listed, so longer bonds may be left out.", "The remaining notes are on the crystal's structure and ground state.", "The gap in r²SCAN is typically 20 to 30% too narrow, by our tests."], "caution": "Some of these results are doubtful; see the notes after them.", "structure": {"cell": {"a": 3.853, "c": 12.773}, "sites": [["Sr", "4e", 0, 0, 0.3415], ["Zn", "2a", 0, 0, 0], ["N", "4e", 0, 0, 0.1425]], "relaxed_in": "r²SCAN", "starting_structure": "a measured one from the Crystallography Open Database"}, "values": {"host_band_gap_eV": 1.99, "stable_charges": [1, 0], "further_charges_may_be_stable": true, "transition_levels": [{"charges": "+1/0", "above_valence_band_eV": null, "below_conduction_band_eV": null}]}, "ground_state": {"method": "r²SCAN", "program": "our DFT code", "energy_above_hull_meV_per_atom": 0, "magnetic_order": "none"}, "notes_on_the_results": {"notes": ["VASP then ran DD-RSH-CAM on two of the defect's structures and on the perfect cell, with the atoms held. Those are the states that were stable in r²SCAN or might become so, with any other spin that lay lowest in PBEsol but that neither of the two could hold, and the hybrid hasn't tested any other charge. The valence-band top is the perfect cell's highest level, moved by r²SCAN's step from its k-point to the true top, and the gap of 2.0 eV is DD-RSH-CAM's by our DFT code. DD-RSH-CAM's share of exact exchange falls from 100% at short range to 18% at long range, which is the inverse of the crystal's electronic permittivity, and is half way between at 0.4 Å.", "As the Fermi level rises through the gap, the defect's charge goes from +1 to 0. (+1/0) isn't settled: at a charge of 0, the search for a trapped electron found only one that has at most a quarter of its orbital on any one atom, and whose depth this method can't give. It isn't known whether the defect can turn negative.", "Counting from the valence-band top, the study from r²SCAN's energies, in HSE06's gap of 1.7 eV, has (+1/0) not settled.", "At a charge of +1, it has 5 N at 2.36 to 2.64 Å, where Sr had 5 N at 2.54 to 2.73 Å.", "Where La has a partly filled d or f shell, its levels are less sure, since its structures and spins come from semilocal functionals, and a hybrid too can misplace such a shell. At a charge of −1 the extra electrons spread widely from each of the search's usual starting structures that settled in PBEsol, whose conduction band lies too low. So four distorted starting structures were relaxed again at a k-point where that band lies 0.09 eV higher. None gave a settled structure with those electrons localised in the gap. A DX centre isn't ruled out.", "These further numbers aren't settled. By DD-RSH-CAM's own states, at +1 and 0, (+1/0) lies 0.02 eV inside the conduction band. The energy of an electron in a wide orbital depends on the cell. At its one k-point, the perfect crystal's lowest empty level lies 0.67 eV above the conduction-band bottom, and the electron gains up to 0.31 eV by exchange with itself."]}, "run_times": {"this_property": ["Our DFT code, r²SCAN DFPT permittivity and Born charges with their ground state (5 atoms, 243 k-points, further k-points of its own for the field's response): 24 s on 4 vCPUs (AMD EPYC).", "Our DFT code, RPA@r²SCAN dielectric matrix at one q-point with its ground state (5 atoms, 9 k-points, 851 empty bands, 150 eV screening cutoff): 10 s on 4 vCPUs (AMD EPYC).", "Our DFT code, DD-RSH-CAM single point (5 atoms, 147 k-points): 19 s on 16 vCPUs (AMD EPYC).", "Our DFT code, DD-RSH-CAM's screened stand-in single point with band energies (5 atoms, 147 k-points, bands at 3 k-points): 32 s on 16 vCPUs (AMD EPYC).", "Our DFT code, r²SCAN single point (5 atoms, 100 k-points): 5 s on 4 vCPUs (AMD EPYC).", "Our DFT code, HSE06 single point with band energies (5 atoms, 147 k-points, bands at 3 k-points): 39 s on 16 vCPUs (AMD EPYC).", "Our DFT code, r²SCAN single point with band energies (5 atoms, 243 k-points, bands at 4 k-points): 7 s on 4 vCPUs (AMD EPYC).", "Our DFT code, r²SCAN DFPT Γ-point phonons, permittivity and Born charges with their ground state (5 atoms, 243 k-points, further k-points of its own for the field's response): 18 s on 16 vCPUs (AMD EPYC).", "pydefect, finite-size charge corrections, 17 runs: 2 to 5 s each on 4 vCPUs, summing to 46 s.", "Its runs, timed or not, include those on the perfect crystal, and the semilocal search for the defect's structures."]}}